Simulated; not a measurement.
{"formula": "MgB2C2", "space_group": "Cmce", "property": "self-trapping of a carrier as a small polaron", "of": {"carrier": "hole"}, "method": {"name": "r²SCAN supercell at one k-point, searched from several distortions in PBEsol, with the carrier's self-interaction avoided by taking its energy from an orbital of the distorted, neutral cell and its forces from a run with a twentieth of it", "program": "VASP 6.6.1, with our DFT code for the permittivities", "known_error": "In 34 cases in oxides and halides, of which only three were free holes, it agreed with measurement on whether a carrier traps itself."}, "notes": ["The supercell has 120 atoms, and its images lie 10.3 Å apart. In that cell, at one mean-value k-point, away from Γ, VASP relaxed three starting distortions with PBEsol, in which none bound the hole, and then the likeliest of them with r²SCAN. In r²SCAN, at that k-point, the undistorted cell's highest filled orbital is 89% on C and 8% on Mg, counting only what lies within spheres about the atoms.", "A starting distortion around a single atom was calculated for C, and for no other element.", "Only a few of the crystal's bonds and sites were distorted, so a trap elsewhere isn't ruled out.", "The remaining notes are on the crystal's structure and ground state.", "The gap in r²SCAN is typically 20 to 30% too narrow, by our tests."], "structure": {"cell": {"a": 10.881, "b": 9.429, "c": 7.413}, "sites": [["Mg", "8d", 0.1523, 0, 0], ["Mg", "8f", 0, 0.221, 0.4893], ["B", "8e", 0.25, 0.0941, 0.25], ["B", "8f", 0, 0.0883, 0.2242], ["B", "16g", 0.1278, 0.1592, 0.7448], ["C", "8e", 0.25, 0.4267, 0.25], ["C", "8f", 0, 0.0795, 0.7696], ["C", "16g", 0.1245, 0.1746, 0.2238]], "relaxed_in": "r²SCAN", "starting_structure": "a calculated one from the Materials Project"}, "values": {"trapping_energy_eV": 0.0}, "ground_state": {"method": "r²SCAN", "program": "our DFT code", "energy_above_hull_meV_per_atom": 0, "magnetic_order": "none"}, "notes_on_the_results": {"notes": ["No self-trapped hole was found. From the likeliest starting structure it spread too far to count as localised in both functionals, even when the forces that it exerts on the atoms were artificially increased. So the trapping energy is given as 0. A large polaron, wider than the cell, isn't ruled out."]}, "run_times": {"this_property": ["Our DFT code, r²SCAN single point (40 atoms, 32 k-points): 12 s on 4 vCPUs (AMD EPYC).", "Our DFT code, r²SCAN DFPT Γ-point phonons, permittivity and Born charges with their ground state (40 atoms, 72 k-points, further k-points of its own for the field's response): 3.1 min on 16 vCPUs (AMD EPYC).", "pydefect, finite-size charge corrections: 3 s on 4 vCPUs (AMD EPYC)."]}}